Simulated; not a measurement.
{"formula": "GeSi", "space_group": "F-43m", "property": "lattice thermal conductivity", "of": {"temperature_K": 300}, "method": {"name": "the phonons' Boltzmann equation with three-phonon, four-phonon and isotope scattering, and wave-like tunnelling between branches, on forces from r²SCAN", "program": "The DFT code, phono3py 4.13 and FourPhonon 1.3, with our own scripts for the force constants", "known_error": "In our test of r²SCAN near 300 K on 44 crystals that are bonded in three dimensions, it lay typically 13% above single crystals' measured values and 50% above polycrystals', and one in ten was off by a factor of 2."}, "notes": ["Ge and Si are ordered here on sites with like surroundings, over which a real sample may mix them at random. The conductivity is the ordered model's. Scattering by disorder is left out, so the disordered alloy's may be several times lower, above all where it mixes unlike masses.", "The conductivity is a mean over directions, for the perfect lattice as it is at 0 K, whether or not that survives to this temperature.", "The force constants were fitted to the forces in 76 randomly displaced supercells, with Born charges found by perturbation theory with r²SCAN.", "The strongest bonds set the cubic forces' share, which says little of a loosely held atom.", "The carriers' medians are weighted by the heat that each mode carries, and that of the free path needn't be the product of the other two. These medians follow whichever modes still carry the heat, so more scattering can raise them.", "Branches are counted from the lowest at each wavevector.", "The phonons' mesh has 9,261 wavevectors, and a listed mode's share of the heat is that of all its equivalent wavevectors together. The modes nearest Γ also stand for the longer waves that the mesh misses, so their shares, and those of the lowest frequencies, depend on the mesh.", "The grains' walls are taken to scatter every phonon.", "Wavevectors q are in the reciprocal axes of the conventional cell."], "structure": {"cell": {"a": 5.545}, "sites": [["Ge", "4a", 0, 0, 0], ["Si", "4c", 0.25, 0.25, 0.25]], "relaxed_in": "r²SCAN", "starting_structure": "a calculated one from the Materials Project"}, "values": {"conductivity_W_per_m_K": 130, "isotopically_pure_conductivity_W_per_m_K": 200, "conductivity_in_100_nm_grains_W_per_m_K": 30, "lattice_thermal_diffusivity_mm2_per_s": 81, "isochoric_heat_capacity_MJ_per_m3_K": 1.67, "heat_carriers": {"median_free_path_nm": 890, "median_speed_km_per_s": 3.6, "median_lifetime_ps": 260, "percent_of_heat_capacity_that_carries_half_the_heat": 1.4}, "frequency_below_which_heat_is_carried_cm-1": {"50%": 67, "90%": 131}, "percent_of_heat_by_frequency_cm-1": {"0 to 40": 21, "40 to 60": 19, "60 to 80": 19, "80 to 100": 14, "100 to 120": 11, "120 to 140": 10, "140 to 160": 3, "over 160": 3}, "percent_of_heat_by_branch": {"1": 32, "2": 36, "3": 31, "4": 1, "5": 0, "6": 0}, "modes_that_carry_the_most_heat": [{"branch": 3, "at": "q = (2/21, 0, 0)", "equivalent_wavevectors": 6, "frequency_cm-1": 35, "speed_km_per_s": 6.1, "lifetime_ps": 2000, "percent_of_heat": 5.8}, {"branch": 3, "at": "q = (2/21, 2/21, 0)", "equivalent_wavevectors": 12, "frequency_cm-1": 53, "speed_km_per_s": 6.3, "lifetime_ps": 980, "percent_of_heat": 5.1}, {"branch": 3, "at": "q = (1/7, 1/21, 1/21)", "equivalent_wavevectors": 24, "frequency_cm-1": 61, "speed_km_per_s": 6.3, "lifetime_ps": 370, "percent_of_heat": 3.6}, {"branch": 3, "at": "q = (1/21, 1/21, 1/21)", "equivalent_wavevectors": 8, "frequency_cm-1": 34, "speed_km_per_s": 6.9, "lifetime_ps": 640, "percent_of_heat": 3.4}, {"branch": 1, "at": "q = (2/21, 2/21, 0)", "equivalent_wavevectors": 12, "frequency_cm-1": 27, "speed_km_per_s": 3.2, "lifetime_ps": 1800, "percent_of_heat": 2.5}, {"branch": 1, "at": "q = (5/21, 1/7, 1/21)", "equivalent_wavevectors": 48, "frequency_cm-1": 57, "speed_km_per_s": 3.2, "lifetime_ps": 500, "percent_of_heat": 2.2}, {"branch": 1, "at": "q = (1/7, 1/21, 1/21)", "equivalent_wavevectors": 24, "frequency_cm-1": 36, "speed_km_per_s": 4.0, "lifetime_ps": 520, "percent_of_heat": 2.0}, {"branch": 2, "at": "q = (4/21, 2/21, 0)", "equivalent_wavevectors": 24, "frequency_cm-1": 54, "speed_km_per_s": 3.9, "lifetime_ps": 550, "percent_of_heat": 1.9}], "heat_capacity_weighted_anharmonic_linewidth_percent_of_frequency": 0.16, "cubic_forces_at_classical_thermal_displacements_percent_of_harmonic": 14, "four_phonon_percent_of_heat_carrying_phonons_scattering": 12, "tunnelling_percent_of_conductivity": 0}, "ground_state": {"method": "r²SCAN", "program": "dft", "energy_above_hull_meV_per_atom": 13, "magnetic_order": "none"}, "notes_on_the_results": {"notes": ["The conductivity would be 14% higher without four-phonon scattering, and 2% lower in the relaxation-time approximation.", "Our own correction for the longest sound waves, which phono3py's mesh samples poorly, gives 8% of the conductivity.", "A separate calculation of its harmonic spectrum, by frozen waves, found no imaginary mode at its own wavevectors.", "The remaining notes are on the crystal's structure and ground state.", "At its size, the gap in r²SCAN is typically 20 to 40% too narrow, by our tests, and can be under half the real one."]}, "run_times": {"this_property": ["Drawing of randomly displaced supercells: 1 s on 4 vCPUs (Intel Xeon).", "r²SCAN single point, 72 runs: from 6 s (24 atoms, 12 k-points) to 85 s (30 atoms, 36 k-points) on 4 vCPUs, summing to 26 min.", "r²SCAN single point, 8 runs: from 6 s to 28 s (both of those: 28 atoms, 18 k-points) on 16 vCPUs, summing to 96 s.", "r²SCAN DFPT permittivity and Born charges with their ground state (2 atoms, 7×7×7 k-mesh, 10×10×10 k-mesh for the density and further k-points of its own for the field's response): 20 s on 4 vCPUs (Intel Xeon Platinum 8488C).", "phono3py and FourPhonon, phonon Boltzmann transport with three-phonon scattering and randomly sampled four-phonon processes, after a fit of force constants to given forces (2 atoms, 9,261 three-phonon q-points): 99 s on 16 vCPUs (Intel Xeon).", "Together these used 2.6 vCPU-hours."]}}